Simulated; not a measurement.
{"formula": "MnNiP", "space_group": "P-62m", "property": "magnetic moments under pressure", "method": {"name": "r²SCAN, from cells of slightly less and more volume with the shape and atoms relaxed, at 0 K", "program": "dft", "known_error": "In our tests of r²SCAN on three strongly magnetic metals, the net moment's fall with pressure was within 12% of the measured one in two of them, but three times too small in YFe₂, and in 29 crystals whose d ln m/d ln V was 1 or more, another meta-GGA found no magnetic order in half, and typically differed by a factor of two in the rest."}, "notes": ["r²SCAN can give V, Cr or Mn moments that are too large, or that the real metal lacks, and may then make it far too soft. In one test, on ten metals in which a third or more of the atoms were of those elements and had at least 1 μB, three bulk moduli were 24 to 43% below the measured ones, and the rest within 18%.", "The remaining notes are on the crystal's structure and ground state.", "A non-collinear magnetic order, of which none was calculated, may be lower.", "r²SCAN can give a metal moments that are too large, or that the real one lacks, and can choose the wrong order.", "r²SCAN's large moments on Mn made several metals' volumes over 5% too large in our tests."], "structure": {"cell": {"a": 5.911, "c": 3.504}, "sites": [["Mn", "3f", 0.4011, 0, 0], ["Ni", "3g", 0.7453, 0, 0.5], ["P", "1a", 0, 0, 0], ["P", "2d", "1/3", "2/3", 0.5]], "relaxed_in": "r²SCAN", "starting_structure": "a calculated one from the Materials Project"}, "values": {"log_moment_slope_with_log_volume": 1.08, "hydrostatic_bulk_modulus_GPa": 141}, "ground_state": {"method": "r²SCAN", "program": "dft", "energy_above_hull_meV_per_atom": 0, "magnetic_order": "antiferromagnetic"}, "notes_on_the_results": {"notes": ["With 2% less and more volume (steps of 0.02 in ln V), and the shape and atoms relaxed, in the same magnetic order, the pressure changes by +2.97 and −2.67 GPa, which is a bulk modulus of 141 GPa. Each 1% of volume changes a by 0.31% and c by 0.38%.", "The integral of the spin density's size, which is 1.26 μB per atom, changes by −2.19% when squeezed and by +2.12% when stretched, so d ln m/d ln V is 1.08."]}, "run_times": {"this_property": ["r²SCAN relaxation in a fixed cell, 5 runs (18 atoms, 567 k-points, spin-polarised): from 22 s (1 step) to 75 s (2 steps) on 16 vCPUs, summing to 4.1 min."]}}